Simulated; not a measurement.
{"formula": "YTiGe", "space_group": "P4/nmm", "property": "optical response and colour of a metal", "method": {"name": "r²SCAN", "program": "dft", "known_error": "In our tests on 21 metals, its reflectance near 633 nm missed the measured one by 4 percentage points in the median, but by 19 to 28 in copper, TiN and AuAl₂, and in an earlier test by 38 in VN."}, "notes": ["The spectrum is that of independent particles, without local fields or spin–orbit coupling. The free electrons' damping isn't calculated, but taken as 0.1 eV. The transitions between bands are smeared by 0.1 eV, and their lifetimes, which would smooth peaks and dips, are left out.", "A reflectance is a flat surface's at normal incidence, and the colour is that of its mirror reflection in daylight. They and ε are means over polarisations. The film is free-standing and has that mean ε, and the sunlight is AM1.5G. The sphere is far smaller than the wavelength, and a value for a range is a mean over photon energy. The dip is the lowest clear local minimum from 390 to 750 nm, and its place is only rough.", "These are the figures of the magnetic order that is given, and can change much with that order. The plasma energy and colour can be far off if the moments are false.", "The lowest plasmon is taken as the first energy at which ε₁ rises through zero with an ε₂ under 2, or under 5 if that zero is sharp. The strongest peak of energy loss can lie far higher. Over 8 eV ε₁ often grazes zero, so the plasmon can be many eV wide, and another zero could have counted. Its energy hasn't been tested against measurement.", "The remaining notes are on the crystal's structure and ground state.", "r²SCAN can give a metal moments that are too large, or that the real one lacks, and can choose the wrong order."], "structure": {"origin_choice": 2, "cell": {"a": 4.044, "c": 7.738}, "sites": [["Y", "2c", 0.25, 0.25, 0.3481], ["Ti", "2a", 0.75, 0.25, 0], ["Ge", "2c", 0.25, 0.25, 0.7593]], "relaxed_in": "r²SCAN", "starting_structure": "a measured one from the Crystallography Open Database"}, "values": {"unscreened_plasma_energy_of_free_electrons_eV": 2.79, "least_unscreened_plasma_energy_over_polarisations_eV": 1.72, "polarisation_of_plasmon_and_onset": "across c", "lowest_plasmon_eV": 15.46, "interband_onset_eV": null, "reflectance_percent": {"450 nm": 51, "550 nm": 45, "633 nm": 47, "650 nm": 46}, "permittivity_at_633_nm": {"ε1": 9.9, "ε2": 19}, "dip_in_reflectance": {"wavelength_nm": 720, "reflectance_percent": 41}, "interband_ε2": {"0.5 eV": 14, "0.75 eV": 15, "1 eV": 16, "1.25 eV": 22, "1.5 eV": 18, "2 eV": 19, "3 eV": 12, "5 eV": 8.2}, "colour_CIELAB": {"L*": 74, "a*": 3, "b*": -5, "C*": 5}, "sunlight_absorbed_by_an_opaque_piece_percent": 53, "daylight_through_a_10_nm_film_percent": 26, "width_of_hyperbolic_range_eV": 0.0, "absorption_of_a_small_sphere_in_water_um2_per_um3": {"400 to 700 nm": 14, "700 to 1350 nm": 5.4}, "mean_interband_ε2_from_800_to_2500_nm": 17}, "ground_state": {"method": "r²SCAN", "program": "dft", "energy_above_hull_meV_per_atom": 0, "magnetic_order": "ferromagnetic"}, "notes_on_the_results": {"notes": ["The free electrons' plasma energy is 2.79 eV (3.2 across c and 1.7 along c). The plasmon is given for light polarised across c, where the crystal conducts best. That polarisation's ε₁ first rises through zero at 0.63 eV, but with an ε₂ of 19 that is too damped to count as a plasmon. The lowest zero that is sharp, or has little loss, is the plasmon at 15.46 eV.", "Up to 8 eV, the mean ε₂ of the transitions between bands has local peaks of 22 at 1.3 eV, 20 at 2.6 eV and 9.6 at 6.7 eV. For light polarised across c, the ε₂ of the transitions between bands is already over 1 at 0.3 eV, the lowest energy that is looked at, so no onset is given. A clear window, in which it stays under 1 just above the plasmon, is looked for only where the plasmon lies under 5 eV.", "At 633 nm, depending on the polarisation, it reflects 49% across c and 44% along c, a contrast of 5 points.", "Between 0.5 and 5 eV, a small sphere of it in water absorbs with its most prominent peak at 1.64 eV, where its cross-section for each volume is 8.5 μm² per μm³ and ε is 2.1 + 13i for the polarisation that absorbs most. By 5 eV that cross-section has risen further, to 50. The sphere's plasmon needs ε₁ near −3.5 and a small ε₂.", "From 2.64 eV to 3.27 eV, ε₁ is negative for one polarisation and positive for another, and that is the widest of several such stretches. But to count as hyperbolic it has to be larger in size than ε₂ in both, and no such range is 0.05 eV wide. Within that stretch it comes nearest at 3.16 eV, where ε is −1.1 + 10i across c and 0.94 + 9.1i along c."]}, "run_times": {"this_property": ["r²SCAN single point with independent-particle optics (6 atoms, 784 k-points, 57 empty bands, spin-polarised): 85 min on 4 vCPUs (AMD EPYC)."]}}